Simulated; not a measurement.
{"material": "amorphous Al₇₃Si₁₆Ti₁₁ oxide", "nominal_atomic_percent": {"Al": 27.7, "O": 62.05, "Si": 6.07, "Ti": 4.17}, "how_its_cells_were_made": "The learned potential PET-MAD-S 1.6 cooled 6 melts of about 101 atoms (starting temperature 3000 to 3300 K) at 65 to 73 K/ps, with its pressure corrected to DFT's, to 45% of their starting temperature, and then to 300 K in a few ps. VASP, in r²SCAN+rVV10 without spin, then relaxed each glass's atoms and volume at 0 K. Springs kept the hot anions from pairing. So fast a quench leaves more disorder than a real glass has, and the composition may really crystallise or unmix.", "cell": "Number 6 of 6. One cell's values scatter about the glass's.", "atoms_in_the_cell": {"Al": 28, "O": 64, "Si": 7, "Ti": 4}, "structure": {"method": "A learned potential's quench, last relaxed in r²SCAN+rVV10 by our DFT code.", "cubic_cell_side_angstrom": 10.522, "positions_angstrom": {"Al": [[0.87, 8.2, 3.36], [8.62, 1.92, 6.96], [6.55, 10.04, 6.9], [1.02, 2.27, 6.78], [9.28, 2.74, 4.29], [7.41, 0.11, 3.7], [3.84, 0.78, 6.24], [2.33, 9.32, 8.77], [9.8, 3.55, 9.42], [5.34, 5.58, 1.49], [7.91, 1.64, 9.55], [1.94, 4.64, 10.18], [9.65, 9.06, 7.83], [2.99, 10.19, 3.58], [2.34, 1.99, 9.76], [10.4, 0.7, 9.43], [2.86, 7.51, 1.12], [6.96, 7.31, 7.36], [1.8, 10.06, 1.16], [7.43, 9.26, 9.68], [8.26, 5.17, 6.1], [4.37, 4.39, 8.37], [4.83, 0.49, 9.26], [1.2, 9.75, 6.12], [8.84, 8.28, 4.83], [5.31, 8.74, 4.94], [7.09, 4.33, 8.94], [10.09, 5.41, 3.48]], "O": [[2.93, 3.69, 9.01], [1.75, 3.18, 0.64], [2.22, 7.12, 2.9], [2.82, 2.91, 3.81], [7.0, 1.31, 6.7], [5.39, 4.69, 9.86], [6.07, 0.28, 2.53], [7.04, 5.84, 1.43], [3.82, 7.67, 4.99], [4.65, 2.3, 5.84], [2.0, 0.88, 6.23], [7.24, 3.64, 5.9], [4.56, 6.01, 2.95], [6.39, 7.74, 9.19], [3.03, 0.5, 8.9], [9.81, 5.09, 6.98], [1.58, 9.41, 4.39], [1.81, 3.65, 6.19], [9.98, 9.17, 6.02], [8.59, 9.27, 3.27], [4.85, 9.53, 10.32], [10.5, 2.31, 3.09], [9.44, 2.03, 10.34], [9.19, 9.73, 10.17], [0.44, 4.94, 9.25], [2.46, 8.89, 6.97], [8.52, 4.84, 10.02], [4.21, 10.26, 4.83], [9.96, 7.39, 8.32], [3.02, 5.46, 5.0], [1.22, 0.75, 0.07], [3.42, 9.21, 2.11], [5.77, 8.31, 3.29], [8.04, 1.62, 4.07], [9.61, 5.0, 1.87], [6.95, 9.71, 5.17], [7.2, 8.97, 0.92], [1.09, 4.61, 3.63], [4.39, 5.79, 7.39], [9.05, 0.69, 8.16], [2.16, 8.75, 10.51], [4.68, 7.21, 0.67], [5.65, 8.28, 6.64], [7.24, 5.6, 7.68], [2.48, 5.98, 0.47], [3.69, 7.9, 8.71], [6.87, 2.82, 10.34], [10.1, 7.17, 3.94], [9.97, 2.19, 5.92], [0.44, 9.12, 1.93], [1.67, 6.35, 7.36], [0.73, 2.26, 8.56], [0.64, 9.9, 8.3], [5.0, 3.84, 1.64], [4.96, 0.13, 7.47], [2.24, 0.8, 2.45], [7.97, 7.01, 5.75], [6.7, 0.36, 9.38], [9.03, 4.51, 4.52], [5.71, 3.31, 7.92], [9.17, 7.21, 0.77], [4.41, 1.95, 10.3], [8.37, 3.09, 8.31], [7.83, 9.0, 7.81]], "Si": [[6.07, 2.68, 6.44], [0.17, 6.01, 7.93], [4.9, 7.99, 9.76], [5.37, 3.18, 0.26], [2.19, 4.1, 4.72], [8.53, 5.68, 0.91], [3.45, 6.54, 3.88]], "Ti": [[5.53, 9.29, 1.85], [3.27, 7.09, 6.89], [9.08, 8.85, 1.36], [1.57, 2.58, 2.48]]}}, "density": {"method": "The volume that VASP's r²SCAN+rVV10 gave after the learned potential's quench.", "known_error": "It was 4% from the measured density (root mean square) in 45 oxide glasses and dense films.", "g_per_cm3": 3.09}, "thermal_conductivity": {"method": "Calculated by the harmonic theory of Allen and Feldman, in r²SCAN+rVV10 without spin, by our plane-wave PAW DFT code. That relaxed the cell's atoms again at its volume, to 0.003 eV/Å, and found its force constants by perturbation theory, at 500 eV and Γ. They were interpolated to 4×4×4 wavevectors, with the long-ranged forces of the Born charges. A mode's diffusivity sums its couplings to the others by the heat flux, and we gave that sum's delta function a Gaussian's standard deviation of 1.5 meV, which is four spacings of the lower half of the modes. The modes have Bose–Einstein statistics, and the structure is frozen at every temperature. Anharmonicity, the long free paths of sound waves, any electrons' heat and a film's interfaces are left out.", "known_error": "It usually reads low, and it failed its check on films. For about 55 bulk oxide glasses at room temperature, it gave a median 0.8 of the measured value, and 0.65 to 1.1 for eight in ten. About a quarter of those were measured as diffusivities, which we multiplied by our own heat capacities. For 19 oxide and nitride films the median was 0.8 too, but that range was 0.5 to 1.6, and it predicted the changes between one laboratory's films no better than assuming none. In–Zn and In–Ga–Zn oxides read 0.45 to 0.75, and no oxide of Hf or Zr could be checked. Other temperatures are nearly unchecked, and the cold values can be much lower still, as Si₃N₄'s was at 100 K.", "at_300_k_w_per_m_k": 1.26, "along_x_y_and_z_at_300_k_w_per_m_k": [1.34, 1.28, 1.17], "by_temperature_w_per_m_k": {"100 K": 0.503, "150 K": 0.779, "200 K": 0.992, "250 K": 1.15, "300 K": 1.26, "400 K": 1.41, "500 K": 1.5, "600 K": 1.55}}, "dielectric_response": {"method": "Perturbation theory in r²SCAN+rVV10 by our DFT code, on a shifted 2×2×2 mesh, with the ions' part from the harmonic modes at Γ. One soft mode can dominate that part in a cell.", "known_error": "These weren't themselves checked against measurements. In 356 oxide cells both constants were a median 2% above those of a method in VASP, whose static constant erred by about 25% against measured oxides. That one was 1.6 to 1.8 times too high for five of nine films with much La or Zr, and only 0.4 to 0.6 of the four highest measured constants, those of Nb₂O₅, SrTa₂O₆, LaLuO₃ and a bismuth borate.", "electronic_dielectric_constant": 2.93, "static_dielectric_constant": 10.2, "mean_born_charges_e": {"Al": 2.86, "O": -1.86, "Si": 3.21, "Ti": 4.08}}, "run_times": ["r²SCAN+rVV10 relaxation, perturbation theory with a field and Allen–Feldman sums in our DFT code (103 atoms): 400 s on 16 vCPUs (Intel Xeon)."]}